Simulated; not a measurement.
{"formula": "MnInO3", "space_group": "P6_3cm", "property": "a calculation that gave no result", "of": {"calculation": "magnetocrystalline anisotropy", "settings": {"functional": "r2SCAN", "self-consistent": false}}, "method": {"name": "magnetocrystalline anisotropy, for the crystal as relaxed in r²SCAN+U (U = 1.7 eV on Mn)", "program": "dft"}, "notes": ["The remaining notes are on the crystal's structure and ground state.", "In our tests on oxides, the gap in r²SCAN with a U missed measured ones by 0.5 eV on average, and was about as often too wide as too narrow.", "r²SCAN+U can choose the wrong magnetic order, or give one to a crystal that really has none."], "caution": "The crystal's structure or ground state is in some doubt; see the notes after the results.", "structure": {"cell": {"a": 5.912, "c": 11.479}, "sites": [["Mn", "6c", 0.3347, 0, 0], ["In", "2a", 0, 0, 0.2281], ["In", "4b", "1/3", "2/3", 0.2633], ["O", "2a", 0, 0, 0.0259], ["O", "4b", "1/3", "2/3", 0.4832], ["O", "6c", 0.3098, 0, 0.8348], ["O", "6c", 0.3589, 0, 0.1646]], "relaxed_in": "r²SCAN+U (U = 1.7 eV on Mn)", "starting_structure": "a calculated one from the Materials Project"}, "ground_state": {"method": "r²SCAN+U", "program": "dft", "energy_above_hull_meV_per_atom": 0, "magnetic_order": "ferrimagnetic", "kind_of_order_is_decided_in_this_method": false}, "notes_on_the_results": {"notes": ["The anisotropy is not settled, since the spins' response to spin–orbit coupling comes out unstable. An unstable response may be the method's fault, or the calculated collinear order may be no minimum.", "The remaining notes are on the crystal's structure and ground state.", "The magnetic order is undecided, since the lowest states are too close to rank with confidence."]}, "run_times": {"this_calculation": ["r²SCAN single point with force-theorem magnetic anisotropy, stopped by an error, 3 runs (30 atoms, 32 k-points, spin-polarised): 64 s to 2.2 min each on 16 vCPUs (AMD EPYC), summing to 5.2 min."]}}